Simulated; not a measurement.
{"formula": "MgCdZn2Te4", "space_group": "I-42m", "property": "point defect", "of": {"defect": "In on Cd's site"}, "method": {"name": "HSE06 supercell at one k-point, with the atoms held where r²SCAN+rVV10 left them after a search in PBEsol, and corrected for its size", "program": "VASP 6.6.1, with our DFT code for the band gap and the permittivities, and pydefect 0.10.1 for the correction"}, "notes": ["Charges from +1 to −1 were calculated, in a supercell of 48 atoms whose images lie 11.7 Å apart. There, at one mean-value k-point, away from Γ, VASP relaxed eleven defect structures with PBEsol, and then, with r²SCAN+rVV10, the best at each charge that the defect held. A relaxation stops, often at its first step in the second functional, once it is predicted to gain under 4 meV more in the first or 8 meV in the second, and that gain is counted. One that runs out of steps may have up to 50 meV left. The size correction (after Kumagai and Oba) uses a static permittivity of 9.5 to 9.6 by axis.", "Only the nearest neighbours are listed, so longer bonds may be left out.", "The remaining notes are on the crystal's structure and ground state.", "The gap in r²SCAN+rVV10 is typically 20 to 30% too narrow, by our tests.", "With spin–orbit coupling a gap in r²SCAN+rVV10 is usually too narrow, so it needn't be nearer the real one than the gap without."], "caution": "Some of these results are doubtful; see the notes after them.", "values": {"host_band_gap_eV": 2.24, "stable_charges": null, "transition_levels": [{"charges": "+1/-1", "above_valence_band_eV": null, "below_conduction_band_eV": null}]}, "structure": {"cell": {"a": 6.249, "c": 12.684}, "sites": [["Mg", "2a", 0, 0, 0], ["Cd", "2b", 0, 0, 0.5], ["Zn", "4d", 0, 0.5, 0.25], ["Te", "8i", 0.2469, 0.2469, 0.134]], "relaxed_in": "r²SCAN+rVV10", "starting_structure": "a calculated one from the Alexandria database"}, "ground_state": {"method": "r²SCAN+rVV10", "program": "our DFT code", "energy_above_hull_meV_per_atom": 17, "magnetic_order": "none"}, "notes_on_the_results": {"notes": ["VASP then ran HSE06 on four of the defect's structures and on the perfect cell, with the atoms held. Those are the states that were stable in r²SCAN or might become so, and the hybrid hasn't tested any other charge. The valence-band top is the perfect cell's highest level, moved by r²SCAN's step from its k-point to the true top, and the gap of 2.2 eV is HSE06's by our DFT code. These values leave out spin–orbit coupling, which narrows the ground state's gap by 0.27 eV.", "As the Fermi level rises through the gap, the defect's charge seems to go from +1 to −1. (+1/−1) isn't settled: at a charge of 0, the study in r²SCAN, with self-interaction taken out, traps its electron, and the hybrid binds it less than that study does, and by under 0.6 eV if at all, on a structure from that study. Whatever that state's energy, the charges +1 and −1 cross 1.99 eV above the valence-band top and 0.25 eV below the conduction-band bottom, so the donor level is at least that deep. The charge of −1 may not be stable at all, since the state at a charge of 0 may lie lower.", "Counting from the valence-band top, the study from r²SCAN+rVV10's energies, in the same gap, has (+1/0) at 1.81 eV; (0/−1) at 2.00 eV. That study's energy at a charge of 0 isn't plain r²SCAN's, whose self-interaction tends to spread a carrier. The trapped electron's energy is taken from its orbital, as calculated in the same structure without that carrier. Not all of that study's levels are settled.", "At a charge of +1, it has 4 Te at 2.78 Å, where Cd had 4 Te at 2.81 Å. At a charge of −1, it has 3 Te at 2.92 to 3.05 Å, 1 Mg at 2.99 Å and 2 Zn at 3.27 Å, where Cd had 4 Te at 2.81 Å (of which 1 Te is now 4.22 Å away), and lies 1.8 Å off the site.", "With self-interaction taken out, the study in r²SCAN traps an electron 0.43 eV from the conduction-band bottom, at a charge of 0. Methods can differ by half an eV or more on such a carrier, even on one structure.", "These further numbers aren't settled. A state at a charge of 0 isn't counted, since a carrier is bound less than in r²SCAN with its self-interaction taken out. If it is counted, then by HSE06's own states, at +1, 0 and −1, the metastable (+1/0) lies 0.15 eV below the conduction-band bottom."], "on_the_method": {"known_error": "Twenty donors' levels were 0.13 eV from measured ones on average, but the eight deeper than 0.1 eV were 0.3 off and the worst 1.2."}}, "run_times": {"this_property": ["Our DFT code, r²SCAN single point, 2 runs (8 atoms): 4 s (36 k-points) and 11 s (147 k-points) on 4 vCPUs.", "Our DFT code, r²SCAN single point with band energies, 2 runs (8 atoms, 36 k-points): 6 s (bands at 17 k-points) and 15 s (bands at 39 k-points) on 4 vCPUs (AMD EPYC).", "Our DFT code, HSE06 single point with band energies (8 atoms, 75 k-points, bands at 3 k-points): 95 s on 16 vCPUs (AMD EPYC).", "Our DFT code, r²SCAN single point with band energies (8 atoms, 75 k-points, bands at 4 k-points): 10 s on 4 vCPUs (AMD EPYC).", "Our DFT code, r²SCAN DFPT Γ-point phonons, permittivity and Born charges with their ground state (8 atoms, 75 k-points, 6×6×6 k-mesh for the density and further k-points of its own for the field's response): 44 s on 16 vCPUs (AMD EPYC).", "pydefect, finite-size charge corrections, 17 runs: 2 to 4 s each on 4 vCPUs (AMD EPYC), summing to 40 s.", "Its runs, timed or not, include those on the perfect crystal, and the semilocal search for the defect's structures."]}}